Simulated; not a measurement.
{"material": "Zn0.67Mg0.33O with Ge on 4.17% of the cation sites and compensating vacancies on 4.17% of the cation sites, stress-free", "series": ["Zn0.67Mg0.33O with 2 X on cation sites and 2 cation vacancies, in a cell of 48 formula units, stress-free: the element X changes", "Zn0.67Mg0.33O with n Ge on cation sites and n cation vacancies, in a cell of 48 formula units, stress-free: the number n changes"], "method": "Plane-wave PAW DFT in our DFT code, with static nuclei, in a neutral periodic cell of 48 formula units, Zn28Mg16Ge2O48. Structures were searched with the learned potential PET-MAD, which also proposed the steps, and relaxed on r²SCAN+rVV10's forces at the k-point (¼, ¼, ¼). Values in r²SCAN, PBEsol and LDA are each relaxed again in that functional, on its own lattice, and HSE06's are single points on the r²SCAN+rVV10 structures. Energies, gaps and charges are taken on four k-points that include Γ, after a search for lower electronic states, which also tries spin in the main method, and in the others if the gap is narrow. A gap is between the last filled and the first empty level there, a defect's included. The smooth cutoff is centred at 570 eV, or 510 eV in HSE06. The cell's size and c/a are free, and it keeps its hexagonal shape. The cations are in one fixed quasi-random arrangement. Coordinations are Hoppe's effective ones, with their weighted bond lengths. The dopants' and vacancies' sites aren't searched again in the reversed state, so it can differ in energy. Uniform reversal is a climbing elastic band on which the columns of atoms along c are held in step. The atoms are otherwise free. A barrier is its top over the starting state. That top wasn't tested for a second unstable direction, so a lower way may lie beside it. The polarisation is half the charge that a reversal moves along c, by Berry phases. Those phases, and the images' and the reversed state's energies, are at (¼, ¼, ¼). The steepest slope is the field along c at which the band's own path would run downhill throughout. Nothing is relaxed in a field, so it only estimates the intrinsic coercive field. Real films switch by nuclei and moving walls, at lower fields. The free path holds no atoms, and its barrier depends on the cell's size. It was searched with PET-MAD, on which its way between the saddles rests. The other methods have only the saddle that is highest in the main one.", "known_errors": ["The checks against measurements give mean differences, for r²SCAN+rVV10 unless another method is named. Our marks were set beforehand. A value's is in brackets, and changes between compositions or stresses have to be within 50% of their size, with 80% going the right way.", "The polarisation, against the remanent one of AlScN, AlBN, AlYN, AlGdN, GaScN and ZnMgO films: 7% off on 15 values (mark 10%); the changes are 37% off; 6 of 6 go the right way. This met our marks.", "The steepest slope of a uniform reversal's energy against its polarisation, in stress-free cells, against alloy films' coercive fields: 4.0 times as large on 9 values (mark 50%). This missed our marks. In clamped AlScN it's 6 times. Films switch by nuclei and moving walls.", "That slope's relative changes, against those of coercive fields: the changes are 39% off; 12 of 14 go the right way. This met our marks.", "Barriers have no measured values. Other dopants weren't checked, nor the effects of vacancies.", "VASP's r²SCAN+rVV10 differs by 1% on 6 barriers (of 228 meV per formula unit on average).", "In undoped crystals, on 24 barriers (of 409 meV per formula unit on average), the differences from the RPA are 3% for r²SCAN+rVV10, 4% for r²SCAN, 8% for PBEsol, 4% for LDA and 2% for HSE06.", "The free path is searched twice, the second time harder, and the lower sound one is kept. ", "Our DFT code warns that the Berry phases' mesh is coarse, but 2×2×4 k-points changed 7 polarisations by 0.2% at most.", "Another quasi-random arrangement of the dopants changed 12 uniform barriers by 4% on average, and 19 meV per formula unit at most."], "starting_state": {"r²SCAN+rVV10": {"a_A": 3.247, "c_A": 5.124, "c_over_a": 1.578, "mean_u": 0.391, "least_and_most_buckling_of_a_column_A": [0.07, 0.7], "volume_per_cation_site_A3": 23.38, "by_element": {"Zn": {"coordination": 3.9, "bond_A": 1.968, "bader_charge_e": 1.28}, "Mg": {"coordination": 4.0, "bond_A": 1.962, "bader_charge_e": 1.74}, "Ge": {"coordination": 3.9, "bond_A": 1.771, "bader_charge_e": 2.43}, "O": {"coordination": 3.7, "bond_A": 1.95, "bader_charge_e": -1.43}}}, "gap_eV": {"r²SCAN+rVV10": 1.64, "HSE06": 2.86}}, "uniform_reversal": {"by the layered hexagonal structure": {"motion": "Each buckled layer flattens, and buckles the other way.", "barrier_meV_per_formula_unit": {"r²SCAN+rVV10": 23.5, "r²SCAN": 32.1, "PBEsol": 30.6, "LDA": 24.4, "HSE06": 40.8}, "polarisation_uC_per_cm2": {"r²SCAN+rVV10": 79.1, "r²SCAN": 79.1, "PBEsol": 79.3, "LDA": 81.2}, "steepest_slope_as_a_field_there_and_back_MV_per_cm": {"r²SCAN+rVV10": [7.8, 7.6], "r²SCAN": [9.8, 9.6], "PBEsol": [8.4, 8.9], "LDA": [7.2, 7.7]}, "reversed_state's_energy_meV_per_formula_unit": {"r²SCAN+rVV10": -2.5, "r²SCAN": -2.8, "PBEsol": -2.9, "LDA": -2.6}, "r²SCAN+rVV10": {"anions'_mean_travel_against_the_cations_A": 1.139, "effective_charge_of_an_anion_over_that_travel_e": -2.03, "images": {"charge_switched_uC_per_cm2": [0.0, 5.3, 13.0, 23.8, 37.8, 57.0, 79.9, 103.8, 123.3, 136.5, 145.9, 152.9, 158.1], "energy_meV_per_formula_unit": [0.0, 3.5, 12.1, 20.0, 23.6, 18.9, 9.9, 16.1, 19.3, 16.4, 8.6, 0.9, -2.5], "largest_force_left_eV_per_A": 0.03}}, "top": {"r²SCAN+rVV10": {"a_A": 3.361, "c_A": 4.599, "c_over_a": 1.368, "mean_u": 0.4468, "least_and_most_buckling_of_a_column_A": [0.04, 0.31], "volume_per_cation_site_A3": 22.5, "by_element": {"Zn": {"coordination": 4.0, "bond_A": 1.986, "bader_charge_e": 1.29}, "Mg": {"coordination": 4.2, "bond_A": 1.988, "bader_charge_e": 1.74}, "Ge": {"coordination": 4.3, "bond_A": 1.816, "bader_charge_e": 2.45}, "O": {"coordination": 3.9, "bond_A": 1.974, "bader_charge_e": -1.44}}}, "gap_eV": {"r²SCAN+rVV10": 1.83, "HSE06": 3.06}}}}, "lowest_free_path_found": {"search": "PET-MAD relaxed 10 paths, towards 1 reversed state. The one that was kept, by its r²SCAN+rVV10 top, began as the route by the layered hexagonal structure, taken as a moving front. It has 6 high summits in PET-MAD, of which r²SCAN+rVV10 refined 1.", "barrier_meV_per_formula_unit": {"r²SCAN+rVV10": 17.2, "r²SCAN": 25.5, "PBEsol": 24.8, "LDA": 18.6, "HSE06": 34.1}, "PET-MAD": {"deepest_well_on_the_way_under_both_polar_states_meV_per_formula_unit": 2}, "r²SCAN+rVV10": {"barrier_eV_per_cell": 0.83, "barrier_over_the_lowest_uniform_one": 0.73, "columns_at_the_top": {"under a fifth of the way": 1, "on their way": 23, "over four fifths of the way": 0}}, "top": {"r²SCAN+rVV10": {"a_A": 3.364, "c_A": 4.593, "c_over_a": 1.365, "mean_u": 0.4543, "least_and_most_buckling_of_a_column_A": [-0.23, 0.41], "volume_per_cation_site_A3": 22.51, "by_element": {"Zn": {"coordination": 4.0, "bond_A": 1.986, "bader_charge_e": 1.29}, "Mg": {"coordination": 4.3, "bond_A": 1.997, "bader_charge_e": 1.74}, "Ge": {"coordination": 4.3, "bond_A": 1.81, "bader_charge_e": 2.46}, "O": {"coordination": 3.9, "bond_A": 1.976, "bader_charge_e": -1.44}}}, "gap_eV": {"r²SCAN+rVV10": 1.84, "HSE06": 3.08}}}, "changes": {"from": "ZnO with Mg on 33.3% of the cation sites, stress-free", "the barrier to uniform reversal by the layered hexagonal structure, in meV per formula unit": {"r²SCAN+rVV10": -27.7, "r²SCAN": -27.7, "PBEsol": -28.7, "LDA": -32.0, "HSE06": -29.2, "methods_agree_on_the_sign": "yes"}, "the barrier on the lowest free path found, in meV per formula unit": {"r²SCAN+rVV10": -33.9, "r²SCAN": -34.3, "PBEsol": -34.5, "LDA": -37.7, "HSE06": -35.9, "methods_agree_on_the_sign": "yes", "note": "The two paths differ in kind, as only one has its rows in step at its top."}, "the polarisation that reverses by the layered hexagonal structure, in μC/cm²": {"r²SCAN+rVV10": -3.4, "r²SCAN": -3.1, "PBEsol": -3.3, "LDA": -3.7, "methods_agree_on_the_sign": "yes"}}, "r²SCAN+rVV10_structure_at_the_top_by_the_layered_hexagonal_structure": {"cell_A": [[10.083, 0.0, 0.0], [0.0, 11.643, 0.0], [0.0, 0.0, 9.198]], "fractional_positions": {"Zn": "0.9984 0.9987 0.9868; 0.1716 0.2513 0.9828; 0.0045 0.1655 0.2353; 0.9991 0.9938 0.4844; 0.1650 0.2530 0.4888; 0.0044 0.1662 0.7414; 0.1683 0.4185 0.7215; 0.1647 0.9170 0.2337; 0.9982 0.6590 0.7222; 0.1675 0.9157 0.7390; 0.3335 0.1714 0.2450; 0.5077 0.4175 0.2454; 0.5029 0.2518 0.4931; 0.3346 0.4965 0.9943; 0.5067 0.7496 0.9660; 0.5044 0.9143 0.2353; 0.5024 0.7474 0.5027; 0.4981 0.9171 0.7368; 0.8342 0.2536 0.9996; 0.6668 0.1679 0.2338; 0.6661 0.9980 0.4915; 0.8354 0.2409 0.4773; 0.6683 0.1713 0.7426; 0.6676 0.4993 0.9786; 0.8312 0.9133 0.2329; 0.6623 0.5149 0.4970; 0.8171 0.7481 0.5130; 0.8358 0.9194 0.7395", "Mg": "0.1643 0.4190 0.2490; 0.9968 0.4976 0.9720; 0.1600 0.7474 0.9733; 0.1668 0.7489 0.4924; 0.3332 0.0013 0.9918; 0.4986 0.2527 0.9812; 0.3338 0.9970 0.4801; 0.3330 0.1654 0.7296; 0.4993 0.4201 0.7300; 0.3370 0.6687 0.2254; 0.3316 0.5032 0.4782; 0.3345 0.6639 0.7457; 0.6677 0.0012 0.9808; 0.8400 0.4249 0.2793; 0.8296 0.7442 0.9534; 0.6639 0.6655 0.2153", "Ge": "0.9944 0.6682 0.2416; 0.8351 0.4147 0.7092", "O": "0.9981 0.9987 0.2088; 0.1672 0.2529 0.2050; 0.0027 0.1614 0.4582; 0.1723 0.4133 0.4578; 0.0023 0.0016 0.7072; 0.1661 0.2506 0.7114; 0.9986 0.1673 0.9622; 0.1662 0.4183 0.9555; 0.9955 0.5163 0.2009; 0.1490 0.7387 0.2006; 0.9929 0.6820 0.4367; 0.1668 0.9126 0.4525; 0.9881 0.4919 0.7253; 0.1645 0.7453 0.7110; 0.9986 0.6620 0.9615; 0.1672 0.9150 0.9638; 0.3325 0.0020 0.2141; 0.4997 0.2519 0.2023; 0.3361 0.1665 0.4684; 0.5031 0.4192 0.4711; 0.3297 0.9992 0.7014; 0.5014 0.2509 0.7168; 0.3345 0.1651 0.9492; 0.4991 0.4188 0.9478; 0.3360 0.4987 0.2188; 0.4977 0.7536 0.1958; 0.3318 0.6710 0.4469; 0.5025 0.9157 0.4579; 0.3326 0.5029 0.6976; 0.4895 0.7541 0.7160; 0.3285 0.6648 0.9666; 0.4991 0.9212 0.9581; 0.6693 0.0016 0.1999; 0.8390 0.2606 0.2214; 0.6656 0.1645 0.4571; 0.8259 0.4120 0.4960; 0.6694 0.0049 0.7168; 0.8384 0.2578 0.7055; 0.6701 0.1706 0.9631; 0.8326 0.4109 0.9260; 0.6766 0.4929 0.2108; 0.8499 0.7428 0.1877; 0.6656 0.6707 0.4329; 0.8299 0.9132 0.4541; 0.6804 0.4852 0.7126; 0.8452 0.7545 0.7187; 0.6677 0.6627 0.9890; 0.8332 0.9148 0.9614"}}, "run_times": ["one route's r²SCAN+rVV10 relaxations and elastic bands in our DFT code, with starts and steps from PET-MAD (94 atoms): 881 s on 8 vCPUs (AMD EPYC 9755).", "a search for paths with PET-MAD, and its r²SCAN+rVV10 saddles in our DFT code, 2 runs (94 atoms): 1,501 to 3,856 s each on 16 vCPUs (Intel Xeon 6975P-C).", "r²SCAN+rVV10 single points in our DFT code, with a search for lower electronic states and Bader charges (94 atoms): 717 s on 8 vCPUs (AMD EPYC 9755).", "the phases, bands and saddle relaxed again in r²SCAN, in our DFT code, with steps from PET-MAD (94 atoms): 531 s on 8 vCPUs (AMD EPYC 9755).", "r²SCAN single points in our DFT code, with a search for lower electronic states (94 atoms): 176 s on 8 vCPUs (AMD EPYC 9755).", "the phases, bands and saddle relaxed again in PBEsol, in our DFT code, with steps from PET-MAD (94 atoms): 562 s on 8 vCPUs (AMD EPYC 9755).", "PBEsol single points in our DFT code, with a search for lower electronic states (94 atoms): 143 s on 8 vCPUs (AMD EPYC 9755).", "the phases, bands and saddle relaxed again in LDA, in our DFT code, with steps from PET-MAD (94 atoms): 428 s on 8 vCPUs (AMD EPYC 9755).", "LDA single points in our DFT code, with a search for lower electronic states (94 atoms): 97 s on 8 vCPUs (AMD EPYC 9755).", "HSE06 single points in our DFT code, with a search for lower electronic states (94 atoms): 42 s on one H100.", "r²SCAN+rVV10 single points in our DFT code, with a search for lower electronic states and Berry phases (94 atoms): 246 s on 8 vCPUs (AMD EPYC 9755).", "r²SCAN single points in our DFT code, with a search for lower electronic states and Berry phases (94 atoms): 233 s on 8 vCPUs (AMD EPYC 9755).", "PBEsol single points in our DFT code, with a search for lower electronic states and Berry phases (94 atoms): 135 s on 8 vCPUs (AMD EPYC 9755).", "LDA single points in our DFT code, with a search for lower electronic states and Berry phases (94 atoms): 128 s on 8 vCPUs (AMD EPYC 9755)."]}